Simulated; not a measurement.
{"formula": "Ti4AgBi", "space_group": "Cmmm", "property": "plasma frequency and Fermi velocity", "method": {"name": "r²SCAN", "program": "The DFT code and BoltzTraP2 26.3.1", "known_error": "In our tests on 28 metals, its plasma frequencies missed the measured ones by 13% in the median and were mostly too high, most of all in the magnets Fe and FeSn, at 1.7 and 2.6 times the measured."}, "notes": ["BoltzTraP2 interpolated the bands from 416 irreducible k-points. The sums over the Fermi surface are at 300 K, without spin–orbit coupling. The plasma frequency is Drude's, unscreened. All electrons are taken to have one mean free path λ, which isn't calculated. Correlations that make electrons heavier are left out.", "These are the figures of the magnetic order that is given, and can change much with that order.", "The remaining notes are on the crystal's structure and ground state.", "r²SCAN can give a metal moments that are too large, or that the real one lacks, and can choose the wrong order."], "caution": "The crystal's structure or ground state is in some doubt; see the notes after the results.", "structure": {"cell": {"a": 4.8, "b": 9.945, "c": 4.653}, "sites": [["Ti", "4i", 0, 0.3252, 0], ["Ti", "4j", 0, 0.1743, 0.5], ["Ag", "2a", 0, 0, 0], ["Bi", "2c", 0.5, 0, 0.5]], "relaxed_in": "r²SCAN", "starting_structure": "a calculated one from the Alexandria database"}, "values": {"plasma_frequency_eV": 2.66, "rms_fermi_velocity_1e5_m_per_s": 3.03, "resistivity_times_mean_free_path_1e-16_ohm_m2": 23.6, "lowest_plasma_frequency_eV": 1.13, "highest_plasma_frequency_eV": 3.18, "resistivity_times_mean_free_path_along_best_axis_1e-16_ohm_m2": 16.1, "resistivity_times_mean_free_path_along_worst_axis_1e-16_ohm_m2": 108}, "ground_state": {"method": "r²SCAN", "program": "dft", "energy_above_hull_meV_per_atom": 59, "magnetic_order": "antiferromagnetic"}, "notes_on_the_results": {"notes": ["The plasma frequency is 3.18 eV along a, 3.13 along c and 1.13 along b, with a root mean square of 2.66. On their own k-mesh, these sums have 0.54 states per eV and atom at the Fermi level.", "The resistivity times λ is 16.1 × 10⁻¹⁶ Ω m² along a, 18.0 along c and 108 along b, with a harmonic mean of 23.6.", "The remaining notes are on the crystal's structure and ground state.", "Against the structure on which the magnetic orders were first compared, the lowest one's relaxation strains the crystal by up to 3.1%."]}, "run_times": {"this_property": ["r²SCAN single point with band energies, 5 runs (12 atoms, 432 k-points, spin-polarised): from 17 s (bands at 75 k-points) to 72 s (bands at 320 k-points) on 16 vCPUs (AMD EPYC), summing to 3.6 min.", "BoltzTraP2, band interpolation and Boltzmann transport, 3 runs (12 atoms, 16 bands): from 4 s (75 irreducible k-points) to 5 s (416 irreducible k-points) on 4 vCPUs (AMD EPYC), summing to 14 s.", "Together these used 59 vCPU-minutes."]}}